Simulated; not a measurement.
{"formula": "CsPbI3", "space_group": "Pnma", "property": "relaxed structure and ground state", "method": {"name": "r²SCAN", "program": "VASP 6.6.1", "in_general": "The crystal is relaxed with density functional theory in VASP, a plane-wave PAW code, using r²SCAN, a meta-GGA functional, with spin. DFT starts from a learned potential's guess (PET-MAD or PET-OMat) where that lies near the starting structure, and from the starting structure too where the guess goes far. A few collinear magnetic orders are tried wherever a moment survives, and the relaxation keeps the starting symmetry unless such an order lowers it. All this is at 0 K, for perfectly ordered crystals, without zero-point energy, spin–orbit coupling, a Hubbard U or long-range dispersion forces. VASP gives the energies, forces and stresses, and our own optimiser moves the atoms and the cell, with the stress corrected for the finite cutoff.", "caveats": ["Spin–orbit coupling, which is left out, may narrow this gap. In our tests on 186 insulators with lead, pooled over methods from PBE and r²SCAN to hybrids and G₀W₀, it took 0.3 eV off the gap in the median, and up to 1.4.", "Two forms have this group. This is the yellow one, and the black perovskite is calculated apart."]}, "values": {"volume_Å3_per_atom": 46.59, "density_g_per_cm3": 5.14, "formation_energy_eV_per_atom": -1.208, "cohesive_energy_eV_per_atom": 2.66, "band_gap_eV": 2.88, "least_direct_gap_eV": 2.92, "magnetic_order": "none"}, "structure": {"cell": {"a": 10.671, "b": 4.848, "c": 18.014}, "sites": [["Cs", "4c", 0.0815, 0.25, 0.172], ["Pb", "4c", 0.3384, 0.25, 0.9394], ["I", "4c", 0.2028, 0.25, 0.7875], ["I", "4c", 0.3362, 0.25, 0.5019], ["I", "4c", 0.471, 0.25, 0.1118]], "relaxed_in": "r²SCAN", "starting_structure": "a measured one from the Crystallography Open Database", "before_relaxation": {"space_group": "Pnma", "cell": {"a": 10.45, "b": 4.796, "c": 17.76}, "sites": [["Cs", "4c", 0.0843, 0.25, 0.1709], ["Pb", "4c", 0.3397, 0.25, 0.938], ["I", "4c", 0.2009, 0.25, 0.7872], ["I", "4c", 0.3367, 0.25, 0.5016], ["I", "4c", 0.4681, 0.25, 0.1145]]}}, "measured": ["Measured at 295 K: a = 10.450 Å, b = 4.796 Å and c = 17.760 Å (Straus et al., Journal of the American Chemical Society, 2019; COD 4127358). The relaxed volume is 4.7% larger. In the measured cell, the relaxed fractional coordinates put every atom within 0.06 Å of its measured place."], "notes_on_the_results": {"notes": ["Relaxed CsPbI₃: space group Pnma, 20 atoms in the primitive cell, 46.59 Å³ per atom, 5.14 g/cm³", "Neighbours: Cs has 9 I at 3.94 to 4.30 Å. Pb has 6 I at 3.10 to 3.41 Å [PbI₆ octahedron, uneven bonds, angles 84 to 96°]. I1 has 1 Pb at 3.10 Å and 4 Cs (2 at 3.94 and 2 at 3.95 Å). I2 has 2 Pb at 3.26 Å (96° apart) and 3 Cs (2 at 4.00 and 1 at 4.08 Å). I3 has 3 Pb (2 at 3.30 and 1 at 3.41 Å) and 2 Cs at 4.07 and 4.30 Å.", "Formation energy: −1.208 eV per atom, from bcc Cs (space group Im-3m), fcc Pb (space group Fm-3m) and solid I₂ (space group Cmce).", "Magnetism: no moments survive from a start with parallel spins.", "Band gap (r²SCAN): 2.88 eV, indirect, from a point near k = (0, 0.17, 0) to the zone-boundary point k = (0.5, 0, 0.5). The least direct gap is 2.92 eV, at a point near k = (0.39, 0, 0). Spin–orbit coupling, which is left out, may narrow this gap. In our tests on 186 insulators with lead, pooled over methods from PBE and r²SCAN to hybrids and G₀W₀, it took 0.3 eV off the gap in the median, and up to 1.4. Here k is in the reciprocal axes of the conventional cell."]}, "run_times": {"this_calculation": ["VASP, r²SCAN single point (20 atoms, 6 k-points, spin-polarised, light settings): 12 min on 4 vCPUs (AMD EPYC).", "The learned potential PET-OMat, finite-difference Hessian to precondition DFT's relaxation, 2 runs (20 atoms): 13 to 15 s each on 4 vCPUs (AMD EPYC).", "VASP, r²SCAN relaxation, 2 runs (20 atoms, 3 steps): 8.1 min (6 k-points) and 10 min (30 k-points) on 16 vCPUs.", "VASP, r²SCAN single point with band energies (20 atoms, 12 k-points, bands at 85 k-points): 16 min on 16 vCPUs (Intel Xeon).", "Together these used 10 vCPU-hours."]}}